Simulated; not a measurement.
{"formula": "ZnAlSbTe", "space_group": "R3m", "property": "large polarons", "method": {"name": "r²SCAN+rVV10, by Fröhlich's model and Feynman's solution of it, from the band masses, the Born charges and the vibrations at Γ, with the response to a field in r²SCAN", "program": "dft", "known_error": "In our tests on six simple semiconductors and halides, the electrons' coupling lay within 20% of the value that follows from measurements in five (listed by Devreese, arXiv:cond-mat/0004497) and was half of it in CuCl (whose measured phonon we took from memory), and holes, edges of d or f bands and compounds of Pb, Bi or Po weren't tested."}, "notes": ["Spin–orbit coupling is left out. Where the edge is made of the p, d or f levels of Sb or Te, it can change a mass severalfold, and the other values change with the mass.", "Masses are in electron masses, at the polar phonons' energy from each band edge, and α is the Fröhlich coupling. The model leaves out short-range forces, which can trap a carrier whatever its α.", "The remaining notes are on the crystal's structure and ground state.", "The gap in r²SCAN+rVV10 is typically 20 to 30% too narrow, by our tests.", "With spin–orbit coupling a gap in r²SCAN+rVV10 is usually too narrow, so it needn't be nearer the real one than the gap without."], "structure": {"cell": {"a": 4.33, "c": 21.199}, "sites": [["Zn", "3a", 0, 0, 0], ["Al", "3a", 0, 0, 0.4969], ["Sb", "3a", 0, 0, 0.1229], ["Te", "3a", 0, 0, 0.6226]], "relaxed_in": "r²SCAN+rVV10", "starting_structure": "a calculated one from the Alexandria database"}, "values": {"electron_frohlich_coupling": 0.172, "electron_polaron_binding_meV": 5.1, "electron_polaron_mass_m_e": 0.15, "hole_frohlich_coupling": 0.28, "hole_polaron_binding_meV": 8.3, "hole_polaron_mass_m_e": 0.37, "mean_longitudinal_polar_phonon_meV": 29}, "ground_state": {"method": "r²SCAN+rVV10", "program": "dft", "energy_above_hull_meV_per_atom": 9, "magnetic_order": "none"}, "notes_on_the_results": {"notes": ["ε∞ is 9.02 and ε₀ is 11.1, and 1/ε∞ − 1/ε₀, as a mean over directions, is 0.0204. The longitudinal polar modes that screen most lie between 21 and 42 meV.", "Electrons, at Γ: the conductivity mass is 0.15, and α uses ⟨√m⟩² = 0.15. Summed over the polar modes, α is 0.17, and with a mean phonon of 29 meV the length √(ħ/2mω) is 29.5 Å. The polaron is bound by 5.1 meV, and its mass is 0.15.", "Holes, at Γ: the conductivity mass is 0.35, and α uses ⟨√m⟩² = 0.40, over 2 bands. Summed over the polar modes, α is 0.28, and with a mean phonon of 29 meV the length √(ħ/2mω) is 18.0 Å. The polaron is bound by 8.3 meV, and its mass is 0.37. With the band's anisotropy, the coupling is taken to add to the polaron's mass as α = 0.31 would in a round band. By direction and band, the masses run from about 0.085 to 2.3 or more, so one mass stands for them only roughly."]}, "run_times": {"this_property": ["r²SCAN+rVV10 finite-difference Γ-point phonons with their ground state (4 atoms, 196 k-points): 81 s on 16 vCPUs (AMD EPYC).", "r²SCAN DFPT permittivity and Born charges with their ground state (4 atoms, 196 k-points, 1,344-point k-mesh for the field's response in a reduced basis): 2.2 min on 16 vCPUs (AMD EPYC).", "r²SCAN+rVV10 single point with band energies (4 atoms, 108 k-points, bands at 56 k-points): 10 s on 4 vCPUs (AMD EPYC).", "Together these used 57 vCPU-minutes."]}}